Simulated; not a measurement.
{"reaction": "InF3(NHMe2) → InF3 + HNMe2", "what": "Loss of NHMe2 from (dimethylamine)trifluoroindium as a neutral molecule, in the gas", "ligands": {"NHMe2": "dimethylamine"}, "about": "Each species is calculated as one uncharged molecule in vacuum, in its lowest form found, whatever its form in a real solid, liquid or vapour. Molecules are chosen to fill series, and some have never been made.", "series": ["Loss of NHMe2 from MF3(NHMe2) as a neutral molecule, in the gas", "Loss of L from InF3L as a neutral molecule, in the gas", "Loss of NHMe2 from In(NHMe2)Z3 as a neutral molecule, in the gas"], "method": {"program": "The DFT code, in Gaussian basis sets, with all electrons and scalar relativity (X2C).", "structures": "Shapes, conformers and spins were searched with the learned potential OrbMol-v2. The lowest few of each spin were then relaxed in PBE0-D3(BJ), which also gave the harmonic vibrations. That used x2c-TZVPPall on C and H, and the energies' basis on other atoms.", "energies": "Single points on those structures, each with a search for lower electronic states, in x2c-TZVPPall (quadruple zeta from K on) with added diffuse functions, and with no counterpoise correction. Open shells are unrestricted, and so is a singlet where that lowers it. Each species has the spin that is lowest in ωB97M-V, which is the main method. ωB97M(2) is a double hybrid.", "CCSD(T)": "On restricted Hartree–Fock orbitals, in x2c-TZVPPall, plus MP2's change on going to x2c-QZVPPall with added diffuse functions. Hf to Hg instead have cc-pwCVTZ-PP and cc-pwCVQZ-PP, with core potentials. The valence is correlated, with any shells just under it, and the rest is frozen. It isn't extrapolated to a complete basis.", "thermal_terms": "An ideal gas at 1 bar, of rigid rotors with PBE0-D3(BJ)'s unscaled harmonic vibrations. The entropy of modes under about 100 cm⁻¹ is damped by Grimme's formula. Only one conformer counts, so entropies and free energies of floppy molecules are rough. All the methods share these terms, and the spin–orbit shift.", "charges_and_bond_orders": "Intrinsic charges and spin populations come from the DFT code's own form of intrinsic atomic orbitals, and bond orders are Wiberg–Mayer indices in similar orbitals.", "spin_orbit_coupling": "Its shift is that of self-consistent two-component PBE0, in a triple-zeta basis with spin–orbit core potentials on heavy atoms. A light degenerate radical has its first-order lowering instead, and a free F, Cl or Br atom has its hydride's shift plus that lowering (an atom's from the DFT code's built-in PBE atom)."}, "check_against_measurements": "On 25 measured binding enthalpies of neutral ligands (mostly CO on transition metals, and amines and ethers on group 13), ωB97M-V is off by a mean of 13 kJ/mol (12%), and misses the marks that were set beforehand. Its changes between like molecules are 52% off, and 23 of the 27 clear ones have the right sign. The other methods' mean errors are PBE0-D3(BJ) 14% (a miss), r²SCAN-D4 17% (a miss), ωB97M(2) 27% (a miss), CCSD(T) 9.9% on 18. CCSD(T)'s leaves out 2 cases with a free Cu atom or opposed spins, withheld by a rule made after this check showed that such values can be far off.", "check_of_the_search": "Of 139 random reactions that were searched again, with 2.5 times the effort and other random starts, 0 of 263 species and 2 of 32 saddles came out over 4 kJ/mol lower. The largest fall in a barrier was 41 kJ/mol (13%). The reaction enthalpies moved by a mean of 0.1 kJ/mol (0.04%). That leaves out 1 whose repeat hadn't ended.", "products_less_reactants": {"enthalpy_at_298_K_kJ_per_mol": {"ωB97M-V": 158.8, "PBE0-D3(BJ)": 154.7, "r²SCAN-D4": 158.8, "ωB97M(2)": 162.1, "CCSD(T)": 164.4}, "agreement": "The 5 values agree on its sign. They span 10 kJ/mol, or 6% of ωB97M-V's.", "its_parts_kJ_per_mol": {"ωB97M-V electronic energy": 168.0, "spin–orbit shift": 0.0, "PBE0-D3(BJ) zero-point energy": -8.8, "heating to 298 K": -0.4}, "PBE0-D3(BJ)_entropy_at_298_K_J_per_mol_K": 151, "ωB97M-V_Gibbs_energy_at_1_bar_kJ_per_mol": {"298 K": 114, "500 K": 81, "700 K": 49}, "D3(BJ)_dispersion's_part_of_PBE0's_value_kJ_per_mol": 11.8}, "the_broken_bond_in_PBE0-D3(BJ)": {"ligand": "NHMe2", "distances_Å": {"In–N": 2.251}, "bond_order": 0.4, "relaxed_force_constant_N_per_m": 121, "ligand's_intrinsic_charge_e": 0.28, "ligand's_Bader_charge_e": 0.18, "electronic_energy_to_part_the_unrelaxed_fragments_kJ_per_mol": 182, "their_relaxation_afterwards_kJ_per_mol": {"the rest": -14, "the ligand": -3}}, "ceilings_on_the_rate": {"method": "A rough ceiling, as no path was searched: the equilibrium constant, times the rate at which the two products would rejoin if every collision of hard spheres 5 Å across did so, and at most kT/h. A barrier to rejoining, a change of spin or the need to line up makes the real rate lower, perhaps by powers of ten. It's the forward rate alone, in the high-pressure limit, so a small molecule at a reactor's pressure can be far slower, and a surface far faster. The rates aren't checked against measurements, and an error of 10 kJ/mol changes one 8-fold at 300 °C. The methods share their entropies, whose error can be tenfold too, and isn't in the spread.", "200 °C": {"log10_of_the_rate_per_s": {"ωB97M-V": 0.4, "PBE0-D3(BJ)": 0.8, "r²SCAN-D4": 0.4, "ωB97M(2)": 0.0, "CCSD(T)": -0.3}, "spread_across_methods_in_powers_of_ten": 1.1, "in_ωB97M-V": {"set_by": "the products' parting", "ΔH_kJ_per_mol": 156, "log10_of_the_prefactor_of_exp(−ΔH/RT)_per_s": 17.6}}, "300 °C": {"log10_of_the_rate_per_s": {"ωB97M-V": 3.4, "PBE0-D3(BJ)": 3.8, "r²SCAN-D4": 3.4, "ωB97M(2)": 3.1, "CCSD(T)": 2.9}, "spread_across_methods_in_powers_of_ten": 0.9, "in_ωB97M-V": {"set_by": "the products' parting", "ΔH_kJ_per_mol": 155, "log10_of_the_prefactor_of_exp(−ΔH/RT)_per_s": 17.6}}, "400 °C": {"log10_of_the_rate_per_s": {"ωB97M-V": 5.6, "PBE0-D3(BJ)": 5.9, "r²SCAN-D4": 5.6, "ωB97M(2)": 5.3, "CCSD(T)": 5.2}, "spread_across_methods_in_powers_of_ten": 0.8, "in_ωB97M-V": {"set_by": "the products' parting", "ΔH_kJ_per_mol": 154, "log10_of_the_prefactor_of_exp(−ΔH/RT)_per_s": 17.5}}}, "species": [{"species": "InF3(NHMe2)", "name": "(dimethylamine)trifluoroindium", "formula": "C2H7F3InN", "spin": "singlet", "starts_relaxed": {"by the learned potential": 32, "by DFT, until clearly higher": 1}, "in_PBE0-D3(BJ)": {"bonds_to_the_centre": [{"ligand": "F", "count": 3, "distances_Å": {"In–F": 1.954}, "bond_order": 0.6, "relaxed_force_constant_N_per_m": 310, "ligand's_intrinsic_charge_e": -0.62}, {"ligand": "NHMe2", "count": 1, "distances_Å": {"In–N": 2.251}, "bond_order": 0.4, "relaxed_force_constant_N_per_m": 121, "ligand's_intrinsic_charge_e": 0.28}], "angles_degrees": {"F–In–F": [117, 118, 119], "F–In–N": [96, 99]}, "centre's_charge_e": {"intrinsic": 1.59, "Bader": 2.04}, "dipole_moment_D": 6.42, "highest_filled_level_eV": -9.4, "orbital_gap_eV": 7.74, "zero_point_energy_kJ_per_mol": 265.3, "entropy_at_298_K_J_per_mol_K": 429, "strongest_harmonic_infrared_bands_[cm⁻¹,km/mol]": [[124, 44], [147, 74], [591, 199], [1020, 49], [3049, 50]], "atoms_Å": "In 0.000 0.000 0.000; F 1.673 0.990 -0.199; F -0.724 -0.182 1.802; F -1.236 -0.005 -1.509; C 1.859 -2.312 0.832; N 0.893 -2.051 -0.245; C 1.493 -2.178 -1.581; H 2.643 -1.556 0.788; H 2.309 -3.302 0.724; H 1.355 -2.240 1.795; H 0.130 -2.716 -0.166; H 0.729 -2.011 -2.338; H 1.940 -3.166 -1.719; H 2.267 -1.418 -1.689"}}, {"species": "InF3", "name": "indium trifluoride", "formula": "F3In", "spin": "singlet", "starts_relaxed": {"by the learned potential": 16, "by DFT, until clearly higher": 3}, "in_PBE0-D3(BJ)": {"bonds_to_the_centre": [{"ligand": "F", "count": 3, "distances_Å": {"In–F": 1.919}, "bond_order": 0.68, "relaxed_force_constant_N_per_m": 374, "ligand's_intrinsic_charge_e": -0.58}], "angles_degrees": {"F–In–F": [120]}, "centre's_charge_e": {"intrinsic": 1.74, "Bader": 2.08}, "dipole_moment_D": 0.02, "highest_filled_level_eV": -11.18, "orbital_gap_eV": 7.74, "zero_point_energy_kJ_per_mol": 13.5, "entropy_at_298_K_J_per_mol_K": 309, "strongest_harmonic_infrared_bands_[cm⁻¹,km/mol]": [[123, 62], [143, 54], [636, 203]], "atoms_Å": "In 0.000 0.000 0.000; F 0.510 -1.172 -1.431; F -0.026 1.899 -0.272; F -0.483 -0.725 1.710"}}, {"species": "HNMe2", "name": "dimethylamine", "formula": "C2H7N", "smiles": "CNC", "spin": "singlet"}], "run_times": ["search over shapes, conformers and spins, with the learned potential OrbMol-v2, 3 runs (4 to 14 atoms): 16 to 73 s each on 4 vCPUs (AMD EPYC).", "PBE0-D3(BJ) relaxations and vibrations, in the DFT code (14 atoms): 142 s on 8 vCPUs (AMD EPYC).", "single points in four functionals, with PBE0's charges and bond orders, in the DFT code (14 atoms): 100 s on 8 vCPUs (AMD EPYC).", "PBE0-D3(BJ) relaxations and vibrations, in the DFT code, 2 runs (4 to 10 atoms): 17 to 76 s each on 4 vCPUs (AMD EPYC).", "single points in four functionals, with PBE0's charges and bond orders, in the DFT code, 2 runs (4 to 10 atoms): 28 to 35 s each on 4 vCPUs (AMD EPYC).", "PBE0 single points without and with spin–orbit coupling, in the DFT code, 3 runs (4 to 14 atoms): 4 to 15 s each on 4 vCPUs (AMD EPYC).", "CCSD(T) in a triple-zeta basis, and MP2 in a quadruple-zeta one, in the DFT code (14 atoms): 183 s on 16 vCPUs (AMD EPYC).", "CCSD(T) in a triple-zeta basis, and MP2 in a quadruple-zeta one, in the DFT code, 2 runs (4 to 10 atoms): 11 to 13 s each on 8 vCPUs (AMD EPYC).", "PBE0-D3(BJ) single points of the two unrelaxed fragments, in the DFT code (4 atoms): 10 s on 4 vCPUs (AMD EPYC)."]}